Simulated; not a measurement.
{"formula": "Cd2P3I", "space_group": "C2/c", "property": "electronic permittivity and Born charges", "method": {"name": "HSE06 perturbation theory, with the ions held, on the structure from r²SCAN", "program": "dft", "known_error": "In our tests of HSE06 on 19 crystals without moments, the electronic permittivity was typically 2% from the measured one, and at worst 35% too low."}, "notes": ["The indices and the reflectance, at normal incidence, hold well below the gap and above the vibrations, and the polarisability is by Clausius and Mossotti's relation. A single permittivity is a mean over directions, and the single index and the reflectance follow from the mean electronic permittivity. The principal indices are listed lowest first, and the birefringence is their spread.", "Tensors have x along a and y in the plane of a and b, and a Born tensor is that of the atom at its site's listed position, with a row for each direction of the field. An element's sites are numbered in the structure's order.", "The structure's stability wasn't tested in HSE06.", "The values leave out spin–orbit coupling.", "The remaining notes are on the crystal's structure and ground state.", "A measured crystal that otherwise matches it is reported with a distortion to a lower symmetry, which the calculated one lacks.", "The gap in r²SCAN is typically 20 to 30% too narrow, by our tests."], "caution": "Some of these results are doubtful; see the notes after them.", "structure": {"cell": {"a": 8.319, "b": 9.355, "c": 7.582, "beta": 99.58}, "sites": [["Cd", "8f", 0.2485, 0.1424, 0.2205], ["P", "4e", 0, 0.305, 0.25], ["P", "8f", 0.1106, 0.4545, 0.4612], ["I", "4e", 0, 0.8788, 0.25]], "relaxed_in": "r²SCAN", "starting_structure": "a calculated one from the Materials Project"}, "values": {"electronic_permittivity": 8.61, "refractive_index": 2.93, "principal_refractive_indices": [2.932, 2.932, 2.94], "birefringence": 0.008, "reflectance_below_the_gap": 0.242, "electronic_polarisability_Å3_per_formula_unit": 24.9, "electronic_permittivity_tensor": [[8.63, 0, -0.02], [0, 8.6, 0], [-0.02, 0, 8.61]], "born_charges_e": [{"site": "Cd", "mean": 2.46, "tensor": [[2.61, -0.09, 0.14], [-0.14, 2.6, -0.03], [0.14, 0, 2.16]]}, {"site": "P1", "mean": -0.81, "tensor": [[-1.22, 0, 0.09], [0, -0.87, 0], [0.31, 0, -0.35]]}, {"site": "P2", "mean": -1.08, "tensor": [[-0.83, -0.31, -0.08], [-0.04, -1.0, 0.4], [-0.27, 0.36, -1.41]]}, {"site": "I", "mean": -1.94, "tensor": [[-2.35, 0, -0.2], [0, -2.33, 0], [-0.05, 0, -1.15]]}]}, "ground_state": {"method": "r²SCAN", "program": "dft", "energy_above_hull_meV_per_atom": 4, "magnetic_order": "none"}, "notes_on_the_results": {"notes": ["Where the gap without exact exchange is narrow or closed, as it is here, HSE06's electronic permittivity can be far off."]}, "run_times": {"this_property": ["HSE06 single point (12 atoms, 18 k-points): 12 s on 16 vCPUs (AMD EPYC).", "HSE06 DFPT permittivity and Born charges with their ground state (12 atoms, 18 k-points, further k-points of its own for the field's response): 7.1 min on 16 vCPUs (AMD EPYC).", "Together these used 1.9 vCPU-hours."]}}